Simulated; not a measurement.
{"formula": "ErSi2", "space_group": "Cmcm", "property": "relaxed structure and formation energy", "method": {"name": "r²SCAN", "program": "our DFT code", "known_error": "On compounds of trivalent lanthanides with 4f in the core in our tests, it missed measured volumes by 1.5% and five formation enthalpies by 0.1 eV per atom on average. Its competing phases and elements may have used one too. Put on one zero, their energies agreed within 0.13 meV per atom in nine of ten, but about one magnetic run in fifty ended in another state."}, "notes": ["A learned potential took the relaxation's first steps, and DFT finished it. No distortion of lower symmetry was looked for, except any that an order of spins or orbitals brings, so the crystal may be unstable against one.", "The hull is built from a list of measured and predicted phases of these elements, in the same method. Most of those were relaxed by a learned potential and then loosely by DFT, which in a few left the potential's cell as it was.", "The states at the Fermi level are averaged over about 0.1 eV.", "A label such as Si1 counts that element's sites, in the structure's order.", "Er is calculated as trivalent, with its 4f electrons held in the core, so their moment and levels are left out. Its PAW file is pslibrary's, regenerated with an added f projector that was set by agreement with VASP.", "Holding 4f in the core leaves false steps in formation energy from one lanthanide to the next. The energy above the hull mostly cancels these steps. A frozen 4f shell overstates the lanthanides' contraction. In our r²SCAN tests against measured cells, insulators' volumes were typically 2% too large with Pr or Nd and 1 to 2% too small with Dy to Tm, against 0.5% too large with Y, La or Lu."], "values": {"formation_energy_eV_per_atom": -0.521, "energy_above_hull_meV_per_atom": 111, "band_gap_eV": 0.0, "states_at_fermi_level_per_eV_per_atom": 0.41, "unenhanced_sommerfeld_coefficient_mJ_per_K2_per_mol_of_atoms": 0.96, "density_g_per_cm3": 6.35, "volume_Å3_per_atom": 19.49, "magnetic_order_without_4f_moments": "none", "dimensions_of_bonding": 3, "is_polar": false, "nearest_neighbours_Å": {"Si–Si": 2.33, "Er–Si": 2.88}, "neighbours": {"Er": "10 Si at 2.88 to 3.11 Å", "Si1": "2 Si at 2.33 Å (107° apart) and 6 Er (4 at 2.88 and 2 at 3.11 Å)", "Si2": "4 Si at 2.67 Å and 4 Er (2 at 2.98 and 2 at 3.03 Å)"}, "shortest_distances_of_other_pairs_Å": {"Er–Er": 3.74}, "lowest_mixture_of_other_formulas": [{"formula": "Er10Si17", "space_group": "Imm2", "share_of_atoms": 0.9, "formation_energy_eV_per_atom": -0.702, "structure_is_by_analogy": true}, {"formula": "Si", "share_of_atoms": 0.1}], "energy_above_that_mixture_meV_per_atom": 111}, "measured": ["Measured on ErSi2 (P6/mmm): density 7.257 g/cm³ (X-ray).", "Measured on ErSi2 (P6/mmm): density 7.31 g/cm³ (X-ray density)."], "structure": {"cell": {"a": 3.801, "b": 16.432, "c": 3.744}, "sites": [["Er", "4c", 0, 0.1076, 0.25], ["Si", "4c", 0, 0.4577, 0.25], ["Si", "4c", 0, 0.7475, 0.25]], "relaxed_in": "r²SCAN", "before_relaxation": {"source": "a calculated one from the Open Quantum Materials Database", "space_group": "Cmcm", "cell": {"a": 3.843, "b": 16.17, "c": 3.763}, "sites": [["Er", "4c", 0, 0.1061, 0.25], ["Si", "4c", 0, 0.4557, 0.25], ["Si", "4c", 0, 0.7476, 0.25]]}}, "notes_on_the_results": {"notes": ["The formation energy is relative to hcp Er (taken without spin, though weak 5d moments would lower it by about 20 meV per atom) and diamond Si.", "Another structure of this formula, one from the Materials Project in space group I4_1/amd, lies 15 meV per atom below the crystal. That structure has a formation energy of −0.536 eV per atom and 18.6 Å³ per atom, and is listed with 6 atoms in its primitive cell. On its own mesh of k-points, that structure's gap is zero in r²SCAN. The Materials Project or the COD lists a sample in that space group.", "The relaxed crystal is itself among the listed phases, one built by analogy with a form of ErSn₂.", "No lower state came from starting with parallel spins."]}, "run_times": {"relaxation_and_ground_state": ["The learned potential PET-OMat, first guess at the structure, which DFT may not use (6 atoms): 10 s on 4 vCPUs (Intel Xeon).", "Our DFT code, r²SCAN single point, 5 runs (6 atoms): from 7 s (270 k-points, light settings) to 16 s (720 k-points) on 4 vCPUs (AMD EPYC), summing to 51 s.", "Our DFT code, r²SCAN relaxation (6 atoms, 320 k-points, 7 steps): 20 s on 4 vCPUs (AMD EPYC).", "Our DFT code, r²SCAN relaxation (6 atoms, 720 k-points, 5 steps): 13 s on 16 vCPUs (AMD EPYC).", "Our DFT code, r²SCAN single point with band energies (6 atoms, 432 k-points, bands at 302 k-points): 10 s on 16 vCPUs (AMD EPYC).", "Together these used 12 vCPU-minutes."]}}